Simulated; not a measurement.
{"material": "amorphous SiO₂/largely crystalline HfO₂ with an oxide layer of 50% Nb and 50% Tm", "family": "dipole layers between amorphous silica and largely crystalline hafnia", "design": {"dopant": "Tm", "codopant": "Nb", "share": 50}, "added_cations_1e14_per_cm2": {"Nb": 3.63, "Tm": 3.63}, "method": "Learned potentials made this structure. NEP89 quenched the two films, and PET-MAD relaxed them, and then, with every mass set to 25 u, melted the middle of the stack at 5000 K, held it at 3200 K for 4.5 ps, cooled it to 1400 K in 9 ps and then to 100 K, and relaxed it. r²SCAN in our DFT code at 500 eV (PAW, Γ point, dipole correction) then relaxed it for up to 12 steps, towards 0.12 eV/Å. Atoms tagged 0 stayed where the potentials put them, and those tagged 2 moved as one body. The undoped stacks' and crystalline oxides' values were calculated beforehand in our DFT code, with the same PAW files. A threshold shift is the vacuum step of a blank, which is the same stack with a layer of HfO₂, less this stack's. The learned potential is poor for open 4f shells, so it melted Lu in place of Tm, and only the DFT relaxation tells the two apart. There Tm is trivalent, with its 4f electrons held in the core, so their levels are left out of the gap.", "check_against_measurements": "This method missed its check: for six elements, differences between mean shifts were 0.32 V off, where 0.25 was allowed and predicting no change gives 0.44. That supports a large change's direction, and not its size. The other quantities are unchecked. No measured shift was compared for Nb. No measured shift was compared for Tm.", "limits": "There is no silicon channel, gate metal or fixed charge, and the layer was put at the interface by hand. The potentials have no explicit long-range electrostatics. PET-MAD's energies favour large dipoles more than r²SCAN's do, so it probably exaggerates differences between layers. The slab's free faces can set its gap. The melt's height is fixed by an assumed volume for each oxide, which the added thickness mostly repeats.", "note": "This is one small glass. Its step scatters from glass to glass by 0.6 to 1.2 V, depending on the layer, so only the mean of many is a prediction. A state's shares are as our DFT code divides it among the atoms, and another division would give other shares.", "caution": "Some of these results are doubtful; see the notes after them.", "zero_of_the_shifts": "The blank only adds HfO₂ to HfO₂, which should shift nothing, yet its vacuum step lies 0.26 ± 0.05 V from that of the stack with no layer, for an unknown cause. So the zero of these shifts is unsure by about that much, and those from the blank were mostly more negative than the measured ones. This layer's mean shift is negative from the blank and positive from the stack with no layer, so the calculation doesn't show which way it moves a threshold.", "threshold_shift_of_all_cells_V": {"mean": -0.153, "standard_error": 0.073, "cells": 128, "mean_from_the_stack_with_no_layer": 0.112}, "r2SCAN": {"vacuum_step_hafnia_less_silica_eV": -0.809, "slab_gap_eV": 3.825, "highest_filled_state_shares": {"Si": 0.0, "O": 0.94, "Hf": 0.06, "Nb": 0.0, "Tm": 0.0}, "lowest_empty_state_shares": {"Si": 0.01, "O": 0.34, "Hf": 0.08, "Nb": 0.57, "Tm": 0.01}, "threshold_shift_V": -1.057, "largest_force_left_eV_per_angstrom": 0.037, "dopants": {"Nb": {"effective_coordination_number": 4.33, "oxygen_bond_angstrom": 1.895, "share_of_its_oxygens_on_Si": 0.16, "share_of_its_oxygens_on_Hf": 0.58}, "Tm": {"effective_coordination_number": 5.08, "oxygen_bond_angstrom": 2.217, "share_of_its_oxygens_on_Si": 0.29, "share_of_its_oxygens_on_Hf": 0.53}}, "Si_O_Si_bridges": 43, "oxygens_on_one_Si": 10, "O_O_bonds": 0}, "structure_from_the_learned_potentials": {"cell_angstrom": [10.5, 10.5, 30.0], "elements": "Si O O O O Si O Si O O O O O O O O Si O O O O Si Si O Si Si Si Si O O O O O O O O O Si O O O Si Si O O O Si O Si Si Si Si O O Si O O O O O O O Si Si O O Si Si O Si O O O O O O O Hf O O O O O O Hf Hf Hf Hf Hf Hf Hf O O Hf Hf Hf Hf Hf Hf Hf Hf Hf Hf O O O O O Hf O O O Hf O O Hf O O O O O O O O O O O O O Hf O O Hf O O O O O Hf O O O O O O O O O Nb Tm Nb O O O Tm O Tm O O Tm Nb O O Nb O O O O", "tags": "000001100110010111111111100010001000000110111110011101001001010011111110221112121112121112222121111112212212211121221112221222122211222211122112111111111111111111111111", "positions_angstrom": [[9.438, 1.567, 7.612], [3.667, 6.087, 7.772], [10.252, 8.343, 5.992], [7.912, 2.169, 7.765], [0.241, 3.894, 8.893], [0.113, 7.257, 14.804], [2.266, 0.228, 15.686], [0.986, 3.529, 7.52], [6.335, 0.138, 7.526], [6.887, 6.121, 11.976], [3.029, 1.626, 13.31], [3.45, 8.221, 9.295], [4.907, 9.695, 5.635], [1.844, 1.783, 10.906], [9.073, 8.654, 8.491], [0.72, 0.187, 13.491], [0.817, 7.119, 11.701], [6.899, 1.663, 12.169], [0.894, 5.711, 10.859], [3.538, 10.217, 11.598], [2.284, 7.822, 11.799], [6.225, 7.193, 10.972], [7.131, 0.836, 13.586], [0.269, 6.844, 13.222], [10.186, 5.008, 9.992], [6.342, 1.71, 7.882], [2.511, 9.424, 8.705], [1.383, 8.343, 6.195], [8.132, 9.045, 16.539], [2.467, 2.821, 7.642], [5.47, 8.047, 7.575], [5.261, 2.635, 7.066], [6.521, 3.846, 11.008], [9.355, 0.16, 6.831], [1.267, 4.969, 6.846], [10.402, 2.577, 6.756], [9.43, 6.233, 9.232], [3.481, 10.419, 6.046], [10.253, 1.352, 9.006], [1.571, 10.102, 9.789], [5.437, 6.53, 9.714], [2.72, 5.62, 6.525], [3.176, 1.307, 11.72], [9.072, 4.517, 11.114], [6.093, 1.745, 9.488], [5.027, 7.948, 11.826], [0.819, 10.343, 15.048], [7.583, 8.795, 6.246], [6.082, 9.27, 6.711], [6.003, 2.32, 10.986], [3.601, 8.71, 12.217], [9.044, 7.723, 9.79], [2.229, 6.995, 5.761], [10.019, 0.583, 11.316], [9.071, 9.065, 6.902], [2.196, 9.582, 5.476], [9.817, 2.366, 13.4], [1.453, 8.596, 7.801], [3.56, 4.339, 5.858], [7.536, 7.976, 10.403], [3.37, 10.364, 7.687], [10.185, 8.028, 10.928], [4.518, 7.212, 8.584], [3.714, 2.834, 6.545], [8.54, 0.036, 13.375], [7.817, 4.299, 13.456], [9.866, 0.867, 12.893], [7.61, 4.652, 11.89], [0.344, 8.802, 15.1], [0.658, 0.86, 10.234], [4.407, 2.252, 11.285], [3.457, 1.497, 5.616], [0.315, 9.769, 22.497], [3.819, 1.995, 22.705], [1.963, 5.475, 20.542], [2.066, 7.965, 20.95], [1.428, 4.242, 13.413], [7.318, 0.522, 24.086], [1.706, 0.209, 19.882], [7.314, 9.768, 22.499], [3.922, 1.3, 18.504], [3.12, 4.527, 18.149], [4.508, 2.174, 15.35], [5.566, 6.929, 24.517], [5.145, 5.752, 17.761], [3.817, 0.521, 24.085], [7.259, 1.735, 20.002], [7.076, 5.734, 20.602], [3.749, 6.617, 20.598], [2.066, 8.36, 22.982], [9.067, 3.113, 23.001], [9.065, 4.487, 24.471], [2.068, 1.672, 24.521], [0.321, 6.845, 20.472], [5.567, 8.359, 22.981], [10.302, 10.416, 20.516], [1.356, 0.39, 17.834], [4.205, 0.166, 14.852], [3.674, 2.793, 17.184], [3.692, 0.931, 20.48], [5.446, 9.434, 18.297], [7.316, 5.779, 24.096], [3.816, 5.78, 24.096], [5.657, 7.332, 20.996], [9.066, 6.928, 24.517], [5.565, 9.734, 24.448], [8.659, 4.05, 16.242], [2.064, 4.487, 24.47], [5.568, 3.111, 23.002], [5.463, 3.778, 17.207], [7.952, 2.288, 18.093], [4.428, 9.676, 19.931], [0.316, 5.778, 24.095], [3.677, 7.167, 18.675], [3.814, 4.519, 22.516], [0.317, 0.522, 24.085], [9.622, 8.565, 20.714], [6.503, 7.994, 14.553], [3.773, 6.518, 16.28], [0.315, 4.52, 22.515], [5.566, 4.487, 24.47], [7.317, 4.521, 22.515], [4.894, 10.023, 16.514], [0.317, 1.998, 22.706], [9.069, 9.732, 24.45], [2.065, 6.928, 24.515], [6.114, 7.655, 17.578], [3.817, 7.243, 22.7], [0.315, 7.242, 22.698], [9.067, 8.358, 22.982], [10.191, 4.152, 18.893], [10.008, 0.092, 18.512], [2.068, 3.111, 23.002], [9.067, 1.671, 24.523], [7.316, 7.242, 22.699], [7.318, 1.997, 22.707], [2.285, 2.668, 20.811], [7.34, 1.655, 15.0], [1.648, 3.855, 19.371], [5.569, 1.672, 24.524], [2.068, 9.734, 24.45], [4.463, 4.63, 13.943], [9.008, 6.067, 20.728], [3.812, 9.768, 22.497], [0.769, 6.699, 18.507], [10.415, 0.67, 16.101], [9.126, 6.692, 15.188], [1.177, 6.466, 15.723], [8.505, 4.117, 18.156], [6.372, 3.631, 15.216], [7.445, 7.458, 15.967], [2.293, 3.483, 15.76], [6.969, 0.092, 18.743], [8.998, 1.347, 20.872], [9.812, 4.166, 14.314], [7.552, 3.753, 20.027], [8.428, 0.572, 16.904], [1.653, 2.333, 17.951], [6.255, 5.772, 15.809], [4.763, 6.742, 14.457], [2.922, 3.49, 14.078], [7.43, 5.687, 18.418], [2.002, 8.92, 17.427], [2.162, 7.136, 17.332], [5.151, 5.272, 19.768], [5.779, 10.495, 13.681], [5.453, 1.946, 20.837], [3.647, 8.75, 13.846]]}, "structure_after_r2SCAN": {"cell_angstrom": [10.5, 10.5, 30.0], "elements": "Si O O O O Si O Si O O O O O O O O Si O O O O Si Si O Si Si Si Si O O O O O O O O O Si O O O Si Si O O O Si O Si Si Si Si O O Si O O O O O O O Si Si O O Si Si O Si O O O O O O O Hf O O O O O O Hf Hf Hf Hf Hf Hf Hf O O Hf Hf Hf Hf Hf Hf Hf Hf Hf Hf O O O O O Hf O O O Hf O O Hf O O O O O O O O O O O O O Hf O O Hf O O O O O Hf O O O O O O O O O Nb Tm Nb O O O Tm O Tm O O Tm Nb O O Nb O O O O", "tags": "000001100110010111111111100010001000000110111110011101001001010011111110221112121112121112222121111112212212211121221112221222122211222211122112111111111111111111111111", "positions_angstrom": [[9.438, 1.567, 7.612], [3.667, 6.087, 7.772], [10.252, 8.343, 5.992], [7.912, 2.169, 7.765], [0.241, 3.894, 8.893], [0.154, 7.008, 14.767], [2.275, -0.096, 15.617], [0.986, 3.529, 7.52], [6.335, 0.138, 7.526], [6.895, 6.002, 11.941], [2.97, 1.402, 13.331], [3.45, 8.221, 9.295], [4.907, 9.695, 5.635], [1.83, 1.69, 10.94], [9.073, 8.654, 8.491], [0.671, -0.125, 13.422], [0.832, 7.048, 11.666], [6.873, 1.477, 12.151], [0.888, 5.648, 10.826], [3.524, 10.066, 11.59], [2.316, 7.691, 11.735], [6.256, 7.107, 10.954], [7.098, 0.557, 13.513], [0.305, 6.724, 13.168], [10.163, 4.985, 9.976], [6.342, 1.71, 7.882], [2.511, 9.424, 8.705], [1.383, 8.343, 6.195], [8.233, 8.669, 16.564], [2.467, 2.821, 7.642], [5.47, 8.047, 7.575], [5.261, 2.635, 7.066], [6.494, 3.711, 11.048], [9.355, 0.16, 6.831], [1.267, 4.969, 6.846], [10.402, 2.577, 6.756], [9.43, 6.233, 9.232], [3.481, 10.419, 6.046], [10.253, 1.352, 9.006], [1.547, 10.067, 9.776], [5.462, 6.493, 9.674], [2.72, 5.62, 6.525], [3.15, 1.147, 11.741], [9.046, 4.438, 11.058], [6.058, 1.697, 9.477], [5.056, 7.837, 11.802], [0.813, 10.072, 14.989], [7.583, 8.795, 6.246], [6.082, 9.27, 6.711], [5.976, 2.189, 11.004], [3.62, 8.556, 12.201], [9.06, 7.717, 9.792], [2.229, 6.995, 5.761], [9.974, 0.485, 11.272], [9.071, 9.065, 6.902], [2.196, 9.582, 5.476], [9.797, 2.098, 13.444], [1.453, 8.596, 7.801], [3.56, 4.339, 5.858], [7.557, 7.925, 10.42], [3.37, 10.364, 7.687], [10.214, 7.996, 10.921], [4.518, 7.212, 8.584], [3.714, 2.834, 6.545], [8.5, -0.241, 13.264], [7.846, 4.12, 13.419], [9.83, 0.623, 12.867], [7.613, 4.529, 11.877], [0.304, 8.55, 15.128], [0.634, 0.816, 10.234], [4.389, 2.095, 11.33], [3.457, 1.497, 5.616], [0.355, 9.291, 22.418], [3.859, 1.517, 22.626], [2.002, 5.073, 20.496], [2.103, 7.562, 20.868], [1.449, 4.023, 13.422], [7.358, 0.045, 24.006], [1.754, -0.171, 19.799], [7.354, 9.291, 22.419], [4.068, 0.979, 18.466], [3.191, 4.173, 18.132], [4.536, 1.874, 15.317], [5.606, 6.452, 24.437], [5.216, 5.415, 17.727], [3.857, 0.043, 24.005], [7.308, 1.361, 19.948], [7.134, 5.355, 20.581], [3.794, 6.202, 20.53], [2.106, 7.882, 22.902], [9.106, 2.635, 22.922], [9.104, 4.009, 24.391], [2.107, 1.195, 24.442], [0.372, 6.456, 20.372], [5.606, 7.882, 22.902], [10.36, 10.026, 20.447], [1.374, 0.027, 17.769], [4.225, -0.124, 14.834], [3.756, 2.466, 17.161], [3.743, 0.575, 20.412], [5.488, 9.097, 18.254], [7.355, 5.301, 24.016], [3.855, 5.302, 24.016], [5.696, 6.973, 20.913], [9.105, 6.45, 24.437], [5.604, 9.256, 24.369], [8.62, 3.706, 16.196], [2.104, 4.009, 24.391], [5.607, 2.634, 22.923], [5.541, 3.457, 17.157], [7.989, 1.929, 18.051], [4.452, 9.316, 19.864], [0.356, 5.301, 24.015], [3.733, 6.79, 18.622], [3.854, 4.042, 22.437], [0.357, 0.045, 24.005], [9.696, 8.166, 20.584], [6.574, 7.729, 14.554], [3.843, 6.182, 16.227], [0.355, 4.043, 22.435], [5.606, 4.01, 24.39], [7.356, 4.043, 22.436], [4.947, 9.684, 16.45], [0.356, 1.52, 22.626], [9.109, 9.254, 24.37], [2.105, 6.451, 24.435], [6.166, 7.323, 17.54], [3.856, 6.765, 22.62], [0.355, 6.764, 22.618], [9.106, 7.88, 22.902], [10.245, 3.783, 18.792], [10.036, -0.267, 18.448], [2.108, 2.634, 22.922], [9.107, 1.194, 24.444], [7.356, 6.764, 22.619], [7.358, 1.519, 22.628], [2.314, 2.265, 20.733], [7.32, 1.323, 14.947], [1.696, 3.479, 19.305], [5.609, 1.194, 24.444], [2.107, 9.256, 24.37], [4.522, 4.336, 13.931], [9.065, 5.666, 20.688], [3.851, 9.29, 22.417], [0.846, 6.3, 18.41], [10.428, 0.429, 16.031], [9.207, 6.346, 15.144], [1.271, 6.216, 15.616], [8.528, 3.762, 18.124], [6.398, 3.334, 15.16], [7.508, 7.125, 15.948], [2.336, 3.232, 15.777], [7.019, -0.267, 18.688], [9.05, 0.965, 20.808], [9.822, 3.928, 14.34], [7.622, 3.383, 19.958], [8.444, 0.232, 16.839], [1.762, 1.947, 17.903], [6.314, 5.472, 15.759], [4.832, 6.462, 14.406], [2.933, 3.256, 14.088], [7.469, 5.343, 18.386], [2.092, 8.583, 17.384], [2.237, 6.8, 17.265], [5.211, 4.883, 19.726], [5.745, 10.216, 13.574], [5.508, 1.61, 20.796], [3.649, 8.505, 13.827]]}, "notes_on_the_results": {"known_limit": "Where our DFT code holds a lanthanide's 4f shell in the core, it uses pslibrary's PAW files with an added f projector. That projector was set by agreement with VASP, so a repeat in VASP isn't wholly independent. "}, "run_times": ["melt and quench of 2 cells with the learned potential PET-MAD, 64 runs (168 atoms): 2,195 to 6,364 s each on 4 vCPUs (AMD EPYC, Intel Xeon).", "r²SCAN relaxation in our DFT code, 128 runs (168 atoms): 156 to 834 s each on 16 vCPUs (AMD EPYC, Intel Xeon).", "HSE06 single point in our DFT code, 4 runs (168 atoms): 662 to 961 s each on 16 vCPUs (AMD EPYC)."]}